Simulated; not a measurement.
{"formula": "InN", "space_group": "P6_3mc", "property": "a dopant's or impurity's charge states, levels and formation energy", "of": {"defect": "Ni on In's site"}, "series": ["Guests on In's site in InN (P6_3mc)", "Ni on In's site in different crystals"], "results": {"r²SCAN": {"method": {"name": "r²SCAN supercell at one k-point, searched from several starting structures in PBEsol, corrected for its size, and set against HSE06's band edges, with the energies of the states that are stable or nearly so from a larger supercell of 140 atoms at four k-points", "program": "VASP 6.6.1 for the supercells and the alignment of the band edges, and our DFT code for the host's permittivities, gap in HSE06 and competing phases, with our own scripts for the search, the relaxations and the size correction", "known_error": "As it's run here, against 45 measured levels of 3d metals on a site (19 in Si or Ge), this method was 0.21 eV off on average, or 17% of the gap (101% at worst), and mostly too high, where guessing mid-gap is 24% off. Any that it didn't find in the gap (8) count as at its edge. That missed our pass mark, since it often mistook the change from one guest to another. As it's run here, 30 levels of 3d metals were 0.19 eV from measured ones on average, or 22% of their mean depth, and mostly too high. Any that it didn't find in the gap (1) count as at its edge. For impurities of all sorts it missed our pass mark in Ge, since it lacked over a fifth of the levels and it often mistook the change from one guest to another: 29 levels were 24% of the gap off on average, and mostly too high. The tests of the method as it's run here weren't blind: the calculation, and our rules for which values count, were refined after results on those cases had been seen, though nothing was fitted to them. With earlier builds and no larger supercell, a blind test passed our mark on 28 levels of Ti to Cu, nearly all in tetrahedral semiconductors, whose depths were 0.18 eV from measured ones on average (21% of the mean depth), though both in gaps of over 3.5 eV were 0.8 eV too high. Formation energies were checked only for 8 interstitial 3d metals in Si, and were 0.43 eV (16%) from measured ones on average, and mostly too low.", "formation_energies": "They are VASP's, all lowered by 0.01 eV, which is our DFT code's difference from it on single points at a charge of 0, each with its own elements. That is because VASP's PAW files here are lighter. At a charge of +3 the shifted energy still lies about 0.13 eV above our DFT code's."}, "values": {"host_band_gap_in_HSE06_eV": 0.68, "stable_charges": [3, 0], "transition_levels": [{"charges": "+3/0", "above_valence_band_eV": 0.17, "below_conduction_band_eV": 0.51}], "formation_energy_with_fermi_level_at_valence_band_top_eV": {"+3": 2.24, "+1": 2.84, "0": 2.74, "-1": 4.29}, "formation_energy_with_fermi_level_in_mid_gap_eV": 2.74, "growth_for_these_energies": {"chemical_potentials_from_elements_at_0_K_eV": {"Ni": -0.6, "In": 0.0}, "in_equilibrium_with": ["elemental In", "solid Ni₃In₇ from the Materials Project"]}, "unpaired_electrons": {"+3": 0, "0": 3}}, "bader_charges": {"method": "Bader's partition of r²SCAN's density in our DFT code, on VASP's structures and spins, in units of e. They are usually much smaller than formal charges.", "by_the_cell's_charge": {"+3": {"guest": 0.82, "atom_that_it_replaces": 1.55, "nearest_neighbours": [{"element": "N", "count": 3, "mean_charge": -1.1, "in_the_perfect_crystal": -1.55}]}, "0": {"guest": 1.21, "atom_that_it_replaces": 1.55, "nearest_neighbours": [{"element": "N", "count": 4, "mean_charge": -1.45, "in_the_perfect_crystal": -1.55}]}}}, "second_code": {"method": "Our DFT code repeated the stable states in r²SCAN as single points on VASP's structures and spins, with its own PAW files and its own energies of the elements. It then searched each for a lower electronic state, with the spin free and the atoms held. The structures, the band edges, any change in a larger supercell and any hydrogen-like estimate are taken from the first calculation, so those aren't checked.", "levels_above_valence_band": {"(+3/0)": {"VASP_eV": 0.17, "dft_eV": 0.21, "difference_as_percent_of_the_gap": 6.6}}, "formation_energy_from_the_elements_in_mid_gap": {"VASP_eV": 2.15, "dft_eV": 2.14, "difference_as_percent": -0.4}, "search_by_charge": {"+3": "It found no state more than 0.05 eV lower.", "0": "It found no state more than 0.05 eV lower."}}}, "HSE06": {"method": {"name": "HSE06 supercell at one k-point, with the atoms relaxed from where r²SCAN left them after a search in PBEsol, and also from where the other hybrid did, and corrected for its size, with r²SCAN's changes of energy in a larger supercell of 140 atoms at four k-points", "program": "Our DFT code, after the semilocal runs in VASP 6.6.1, with our own scripts for the search, the relaxations and the size correction", "known_error": "As it's run here, against 45 measured levels of 3d metals on a site (19 in Si or Ge), this method was 0.18 eV off on average, or 16% of the gap (101% at worst), where guessing mid-gap is 24% off. Any that it didn't find in the gap (7) count as at its edge. That missed our pass mark, since it often mistook the change from one guest to another. As it's run here, 30 levels of 3d metals were 0.18 eV from measured ones on average, or 21% of their mean depth. Any that it didn't find in the gap (5) count as at its edge. For impurities of all sorts it missed our pass mark in Ge, since it lacked over a fifth of the levels and it often mistook the change from one guest to another: 30 levels were 24% of the gap off on average, and mostly too high. The tests of the method as it's run here weren't blind: the calculation, and our rules for which values count, were refined after results on those cases had been seen, though nothing was fitted to them."}, "values": {"host_band_gap_eV": 0.68, "stable_charges": [3, 0], "transition_levels": [{"charges": "+3/0", "above_valence_band_eV": 0.18, "below_conduction_band_eV": 0.5}]}}, "DD-RSH-CAM": {"method": {"name": "DD-RSH-CAM supercell at one k-point, with the atoms relaxed from where r²SCAN left them after a search in PBEsol, and also from where the other hybrid did, and corrected for its size, with r²SCAN's changes of energy in a larger supercell of 140 atoms at four k-points", "program": "Our DFT code, after the semilocal runs in VASP 6.6.1, with our own scripts for the search, the relaxations and the size correction", "known_error": "As it's run here, against 42 measured levels of 3d metals on a site (19 in Si or Ge), this method was 0.23 eV off on average, or 19% of the gap (89% at worst), where guessing mid-gap is 24% off. Any that it didn't find in the gap (7) count as at its edge. That missed our pass mark, since it often mistook the change from one guest to another. It gave no value for 3 more. As it's run here, 27 levels of 3d metals were 0.44 eV from measured ones on average, or 51% of their mean depth. We count that as a miss. Any that it didn't find in the gap (7) count as at its edge. It gave no value for 3 more, which may be the harder ones. For impurities of all sorts it missed our pass mark in Ge, since it lacked over a fifth of the levels and it often mistook the change from one guest to another: 30 levels were 23% of the gap off on average, and mostly too high. The tests of the method as it's run here weren't blind: the calculation, and our rules for which values count, were refined after results on those cases had been seen, though nothing was fitted to them."}, "values": {"host_band_gap_eV": 0.68, "stable_charges": null, "transition_levels": [{"charges": "+3/0", "above_valence_band_eV": null, "below_conduction_band_eV": null}]}}}, "agreement": "The functionals r²SCAN and HSE06 agree that this defect can turn positive (a donor level), and that it is stable at a charge of +3 and 0. A level counts here however deep it is, and needn't dope the crystal. The defect has no settled list of charges in DD-RSH-CAM. The one level that can be compared is (+3/0): r²SCAN and HSE06 put it 25% and 26% of the way up their gaps, and differ by 1% of the gap. Levels that aren't settled in DD-RSH-CAM are left out of this comparison, and may differ more. These results aren't independent: the hybrids start from r²SCAN's structures and spins, or from each other's, and try no other charge, and r²SCAN takes HSE06's band edges. At a charge of +3 their spins differ, with a net moment of 0 μB in r²SCAN, 0 μB in HSE06 and 2 μB in DD-RSH-CAM.", "formation_energy_from_the_elements_in_mid_gap": {"about": "The guest comes from its element at 0 K, and any atom that it replaces returns to its own, so no compound limits their chemical potentials. The Fermi level is in the middle of HSE06's gap, and each method has its own lowest charge there. The elements have r²SCAN's structures and magnetic orders in each method, but for weak moments and moves worth under 0.05 eV, and any change that r²SCAN found in a larger supercell is added in each. Unless it's noted otherwise, the r²SCAN and rev-vdW-DF2 values are VASP's, shifted by our DFT code's difference from it on single points in r²SCAN. The HSE06 value comes from the same code and supercells as its levels, with no dispersion forces. The rev-vdW-DF2 value comes from single points in VASP on r²SCAN's structures and spins, at each charge within 0.5 eV of the lowest in r²SCAN. HSE06's and rev-vdW-DF2's formation energies haven't been checked against measurements. HSE06's value rests on elemental Ni, and a hybrid is poorly suited to a magnetic metal.", "r²SCAN": {"program": "VASP, shifted towards our DFT code", "charge": 0, "energy_eV": 2.14}, "HSE06": {"program": "our DFT code", "charge": 0, "energy_eV": 1.77, "by_charge_with_fermi_level_at_valence_band_top_eV": {"+3": 1.24, "0": 1.77}}, "rev-vdW-DF2": {"program": "VASP, shifted towards our DFT code", "charge": 0, "energy_eV": 2.19}, "agreement": {"on_the_sign": "they agree", "spread_eV": 0.42, "spread_as_percent_of_the_mean_size": 21}}, "explaining_quantities": {"about": "These are for the first supercell, and the charges that came out stable, except those whose energy is only an estimate. Each functional relaxes from the last one's structure, and stops once it's predicted to gain under 8 meV more (16 in r²SCAN, after its first step), so distances may be a few hundredths of an Å off its own minimum, or still the last one's. One k-point can split bonds that should be equal, by as much as 6% for a soft centre in a narrow gap, and so a splitting of that size doesn't show a real distortion. A guest's move off its site may be false too. Orbitals are Kohn–Sham ones at the supercell's one k-point, which misses the band edges, and count from that functional's own valence-band top with no correction for the cell's charge, so they aren't transition levels. The nearest atoms needn't all be bonded.", "host_band_edges_on_r²SCAN's_structure_with_the_mean_potentials_aligned": {"r²SCAN": {"valence_band_top_eV": 0.0, "conduction_band_bottom_eV": 0.08}, "HSE06": {"valence_band_top_eV": -0.49, "conduction_band_bottom_eV": 0.19}}, "host_static_permittivity_in_HSE06_principal_values": [12.0, 12.0, 13.5], "r²SCAN": {"moments_and_shares": "within VASP's atomic spheres", "nearest_atoms_of_the_replaced_atom_Å": {"N": [2.16, 2.16, 2.16, 2.17]}, "by_charge": {"+3": {"nearest_atoms_Å": {"N": [1.66, 1.87, 1.88, 2.64]}, "guest_off_its_site_Å": 0.57, "largest_move_of_a_host_atom_Å": 2.22, "the_cell's_moment_μB": 0, "highest_filled_orbital": {"eV": 0.07, "percent_on_the_guest": 53}, "lowest_empty_orbital": {"eV": 1.01, "percent_on_the_guest": 7}}, "0": {"nearest_atoms_Å": {"N": [1.96, 1.97, 1.97, 1.97]}, "guest_off_its_site_Å": 0.01, "largest_move_of_a_host_atom_Å": 0.21, "the_cell's_moment_μB": 3, "moment_on_the_guest_μB": 1.76, "highest_filled_orbital": {"eV": 0.01, "percent_on_the_guest": 13}, "lowest_empty_orbital": {"eV": 1.07, "percent_on_the_guest": 42}}}}, "HSE06": {"moments_and_shares": "Hirshfeld's and Voronoi's, in our DFT code", "nearest_atoms_of_the_replaced_atom_Å": {"N": [2.16, 2.16, 2.16, 2.17]}, "by_charge": {"+3": {"nearest_atoms_Å": {"N": [1.74, 1.9, 1.91, 2.74]}, "guest_off_its_site_Å": 0.56, "largest_move_of_a_host_atom_Å": 2.32, "the_cell's_moment_μB": 0, "moment_on_the_guest_μB": 1.16, "highest_filled_orbital": {"eV": 0.14, "percent_on_the_guest": 14}, "lowest_empty_orbital": {"eV": 1.69, "percent_on_the_guest": 3}}, "0": {"nearest_atoms_Å": {"N": [1.97, 1.99, 1.99, 1.99]}, "guest_off_its_site_Å": 0.01, "largest_move_of_a_host_atom_Å": 0.19, "the_cell's_moment_μB": 3, "moment_on_the_guest_μB": 1.97, "highest_filled_orbital": {"eV": -0.13, "percent_on_the_guest": 2}, "lowest_empty_orbital": {"eV": 1.82, "percent_on_the_guest": 16}}}}, "DD-RSH-CAM": {"moments_and_shares": "Hirshfeld's and Voronoi's, in our DFT code", "nearest_atoms_of_the_replaced_atom_Å": {"N": [2.16, 2.16, 2.16, 2.17]}, "by_charge": {"+3": {"is_settled": false, "nearest_atoms_Å": {"N": [1.9, 1.9, 1.96, 2.89]}, "guest_off_its_site_Å": 0.84, "largest_move_of_a_host_atom_Å": 2.29, "the_cell's_moment_μB": 2, "moment_on_the_guest_μB": 1.76, "highest_filled_orbital": {"eV": 0.46, "percent_on_the_guest": 2}, "lowest_empty_orbital": {"eV": 1.66, "percent_on_the_guest": 2}}, "0": {"is_settled": false, "nearest_atoms_Å": {"N": [1.97, 1.98, 1.98, 1.98]}, "guest_off_its_site_Å": 0.01, "largest_move_of_a_host_atom_Å": 0.19, "the_cell's_moment_μB": 3, "moment_on_the_guest_μB": 2.28, "highest_filled_orbital": {"eV": -0.18, "percent_on_the_guest": 0}, "lowest_empty_orbital": {"eV": 2.1, "percent_on_the_guest": 5}}}}}, "structure": {"host": {"relaxed_in": "r²SCAN", "relaxed_by": "our DFT code", "cell": {"a": 3.547, "c": 5.722}, "sites": [["In", "2b", "1/3", "2/3", 0], ["N", "2b", "1/3", "2/3", 0.3794]], "starting_structure": "a measured one from the Crystallography Open Database"}, "defect_in_r²SCAN": {"supercell_vectors_Å": [[10.642, 0.0, 0.0], [5.321, 9.217, 0.0], [0.0, 0.0, 11.444]], "the_16_nearest_atoms_from_the_guest_by_charge_Å": {"+3": [["N", 0.85, -0.48, 1.35], ["N", 0.32, 1.81, -0.36], ["N", -1.41, -1.18, -0.36], ["N", 0.52, -0.3, 2.58], ["In", 0.34, 1.85, -2.53], ["In", -1.44, -1.24, -2.53], ["In", -1.43, 2.81, 0.37], ["In", -3.16, -0.18, 0.36], ["N", 0.31, -0.19, -3.23], ["In", -1.42, -3.23, 0.36], ["In", 2.08, 2.85, 0.36], ["In", 2.09, -1.22, -2.85], ["N", -3.24, 1.86, -0.31], ["In", 0.36, 1.95, 3.27], ["In", -1.52, -1.3, 3.27], ["N", -1.43, 2.84, 2.53]], "0": [["N", 0.0, 0.0, 1.96], ["N", 1.62, -0.92, -0.62], ["N", -1.62, -0.93, -0.62], ["N", 0.01, 1.87, -0.62], ["In", 0.0, 2.02, 2.79], ["In", 1.75, -1.01, 2.79], ["In", -1.75, -1.01, 2.79], ["In", 0.0, 2.01, -2.82], ["In", 1.74, -1.0, -2.82], ["In", -1.74, -1.01, -2.82], ["In", -3.51, 0.02, 0.0], ["In", -1.74, -3.04, 0.0], ["In", 1.76, -3.04, -0.01], ["In", -1.75, 3.04, -0.01], ["In", 1.77, 3.04, 0.0], ["In", 3.52, 0.02, 0.0]]}}}, "notes": {"on all the methods": ["Charges from +3 to −3 were calculated, in a supercell of 72 atoms whose images lie 10.6 Å apart. There, at one mean-value k-point, away from Γ, VASP relaxed 55 defect structures with PBEsol, and then, with r²SCAN, the best at each charge that the defect held. A relaxation stops, often at its first step in the second functional, once it is predicted to gain under 4 meV more in the first or 8 meV in the second (16 after its first step), and that gain is counted. One that runs out of steps may have up to 50 meV left. The size correction (after Kumagai and Oba) uses a static permittivity of 12.0 to 13.5 by axis, from our DFT code's perturbation theory with HSE06. That permittivity may not be converged. Of the structures in PBEsol, 12 began from random distortions, at charges of +3, +1 and 0. Where PBEsol left other forms near the best there, the lowest few were relaxed in r²SCAN too. Last, two in PBEsol began from the best structure of a nearby charge. That stage, with its finds carried to nearby charges, lowered the first supercell's own state by 0.46 eV at +3.", "Only the nearest neighbours are listed, so longer bonds may be left out.", "Every value leaves out spin–orbit coupling.", "The host was relaxed with its symmetry kept. On a coarser k-mesh that both codes took, VASP's gap with the supercell's PAW files differs from our DFT code's in HSE06 by −0.010 eV (−1.4%), and in DD-RSH-CAM by +0.002 eV (+0.3%).", "DD-RSH-CAM's share of exact exchange comes from the electronic permittivity in HSE06, since r²SCAN nearly closes the gap, and wasn't made self-consistent. Fitted to the screening in the random-phase approximation on r²SCAN's bands, its inverse range is 1.35 Å⁻¹.", "The search can still miss a lower structure. In 91 settled defects of a random sample, twelve further random starting structures at each charge that they held lowered the least energy at some Fermi level by over 0.1 eV in 11, in r²SCAN's first supercell. The median of those falls was 0.4 eV (17% of the gap), and the largest 1.9 eV. Counting unstable charges too, 27 of 424 states fell by over 0.1 eV. This record's values include no such further random structures.", "At a charge of +3, the stage with random starts replaced the search's earlier state, for a gain of under 0.5 eV. That earlier state didn't go on to any larger supercell or hybrid, where it could be the lower. ", "To scale any error here, 0.1 eV is 15% of this crystal's gap in HSE06. The tests and other runs of ours that the methods' notes cite mostly used earlier builds of the programs."], "on r²SCAN": ["Aligned by the mean electrostatic potential, HSE06's valence-band top lies 0.49 eV below r²SCAN's, and its conduction-band bottom 0.11 eV above r²SCAN's, whose gap is 0.08 eV with the supercell's settings. Unless it is said below, a deep level stays put while those edges move, so its depth changes by that edge's shift.", "With r²SCAN, VASP also relaxed the states that are stable or nearly so in a larger supercell, of 140 atoms whose images lie 13.6 Å apart, and corrected them likewise. That changed their energies by +0.03 eV at +3, −0.09 eV at +2, −0.03 eV at +1 and −0.01 eV at 0. In that cell they and the perfect crystal were last relaxed with four k-points in place of one, which by itself changed their energies by up to 0.01 eV, except that a state with a trapped or a widely spread carrier kept one, and takes that change from a state without it. The results include those changes, while the structures are the first cell's. Any other charge takes the change of the nearest one that was repeated. Counting from the valence-band top, the first cell alone gave (+3/0) at 0.18 eV.", "The level (+3/0) takes more than one electron at once (negative U), and there the charge +2 lies at most 0.34 eV higher (as 0 with free holes) and +1 lies 0.26 eV higher.", "At a charge of 0, with three unpaired electrons and 66% of the atoms' spin on one Ni, it has 4 N at 1.96 Å, where In had 4 N at 2.16 Å. At a charge of +3, it has 3 N at 1.66 to 1.88 Å, where In had 4 N at 2.16 Å (of which 1 N is now 2.64 Å away), and lies 0.6 Å off the site, and one N atom has moved 2.2 Å off its site, and two N have formed a bond of 1.28 Å.", "By these energies the crystal can't form from N₂ at 1000 K and 1 bar (−1.03 eV for N), so the growth that needs the least of that gas is taken, whether or not it is the best.", "Where Ni has a partly filled d or f shell, its levels are less sure, since r²SCAN misplaces such a shell. That near the valence-band top, and at so high a charge, (+3/0) may not lie in the gap at all, given the error of the correction for the cell's size.", "No formation energy is given at a charge of −3, where the spin that lay lowest in PBEsol had some of its charge in a band, so that the one that was kept may be an excited state.", "The level (+3/0) lies inside r²SCAN's own valence band, and would leave the gap if it moved with that edge to HSE06's.", "The chemical potentials rest on energies at 0 K in r²SCAN, by our DFT code, of the elements, the host and any competing phases, each relaxed within its symmetry and searched for lower magnetic states in small cells. Those phases were picked from lists of known and predicted crystals by earlier calculations and learned potentials' estimates, so one may have been missed. Unmeasured cells that seem to be only the host with a little of the guest weren't counted.", "The potentials depend on a compound of which our lists have no measured structure. If it isn't really so stable, the defect would usually cost less."], "on HSE06": ["Our DFT code then relaxed the perfect cell and nine of the defect's structures in HSE06, on the same lattice. The perfect cell's atoms hardly moved. The valence-band top and the gap of 0.68 eV are HSE06's by our DFT code for the crystal's own cell, whose atoms were relaxed likewise, but on a k-mesh and with its symmetry kept. That hardly changed the gap.", "At each structure's end our DFT code searched for a lower electronic state, with the net spin free. The atoms were held in that search, so it can miss a state that is lower only once they have moved. At a charge of +3 the state that counts is that search's, with opposed moments and no net spin, and lies 0.21 eV below the state with no net spin from which the search began, which is part of its gain on relaxing.", "At a charge of +3 the defect was also relaxed from the structure and spin that it has in DD-RSH-CAM, which gave no clearly lower state that it holds tightly.", "With r²SCAN, VASP also relaxed the states that are stable or nearly so in a larger supercell, of 140 atoms whose images lie 13.6 Å apart, and corrected them likewise. That changed their energies by +0.03 eV at +3, −0.09 eV at +2, −0.03 eV at +1 and −0.01 eV at 0. In that cell they and the perfect crystal were last relaxed with four k-points in place of one, which by itself changed their energies by up to 0.01 eV, except that a state with a trapped or a widely spread carrier kept one, and takes that change from a state without it. HSE06 wasn't run in that cell, and its energies at those charges are given the same changes. Any other charge takes the change of the nearest one that was repeated.", "As the Fermi level rises through the gap, the defect's charge goes from +3 to 0. (+3/0) lies 0.18 eV above the valence-band top and 0.50 eV below the conduction-band bottom. It takes more than one electron at once (negative U), and there the charge +2 lies at most 0.36 eV higher (as 0 with free holes) and +1 lies 0.27 eV higher. No negative state was found to be stable in the gap (though the crossing (0/−1) lies only 0.48 eV inside the conduction band).", "Counting from the valence-band top, the study from r²SCAN's energies, in the same gap, has (+3/0) at 0.17 eV.", "At a charge of 0, with three unpaired electrons and 65% of the atoms' spin on one Ni, it has 4 N at 1.98 Å, where In had 4 N at 2.16 Å. At a charge of +3, it has 3 N at 1.74 to 1.91 Å, where In had 4 N at 2.16 Å (of which 1 N is now 2.74 Å away), and lies 0.6 Å off the site, and one N atom has moved 2.3 Å off its site, and two N have formed a bond of 1.25 Å.", "In HSE06 some of the charge is in a band at a charge of +2 and −3, so those are left out.", "The defect's own relaxation in HSE06 gained 0.29 eV at +3, 0.02 eV at +1, 0.03 eV at 0 and 0.08 eV at −1.", "Where Ni has a partly filled d or f shell, its levels are less sure, since its starting structures and spins come from semilocal functionals, and a hybrid too can misplace such a shell. That near the valence-band top, and at so high a charge, (+3/0) may not lie in the gap at all, given the error of the correction for the cell's size.", "The search can miss holes that are trapped on separate anions, and the hybrid was given a further start for them only where its notes say so, on one choice of atoms. So a state with several holes may lie lower than any here, by some tenths of an eV or more, which would move or add levels on the valence band's side."], "on DD-RSH-CAM": ["Our DFT code then relaxed the perfect cell and nine of the defect's structures in DD-RSH-CAM, on the same lattice. The perfect cell's atoms hardly moved. The valence-band top and the gap of 0.68 eV are DD-RSH-CAM's by our DFT code for the crystal's own cell, whose atoms were relaxed likewise, but on a k-mesh and with its symmetry kept. That hardly changed the gap. DD-RSH-CAM's share of exact exchange falls from 100% at short range to 14% at long range, which is the inverse of the crystal's electronic permittivity, and is half way between at 0.4 Å.", "At each structure's end our DFT code searched for a lower electronic state, with the net spin free. The atoms were held in that search, so it can miss a state that is lower only once they have moved. At a charge of +3 the state that counts is that search's, with two unpaired electrons, and lies 1.68 eV below the state with no net spin from which the search began, which is part of its gain on relaxing.", "At a charge of +3 the defect was also relaxed from the structure and spin that it has in HSE06, which gave no clearly lower state that it holds tightly.", "With r²SCAN, VASP also relaxed the states that are stable or nearly so in a larger supercell, of 140 atoms whose images lie 13.6 Å apart, and corrected them likewise. That changed their energies by +0.03 eV at +3, −0.09 eV at +2, −0.03 eV at +1 and −0.01 eV at 0. In that cell they and the perfect crystal were last relaxed with four k-points in place of one, which by itself changed their energies by up to 0.01 eV, except that a state with a trapped or a widely spread carrier kept one, and takes that change from a state without it. DD-RSH-CAM wasn't run in that cell, and its energies at those charges are given the same changes. Any other charge takes the change of the nearest one that was repeated.", "As the Fermi level rises through the gap, the defect's charge seems to go from +3 to 0. (+3/0) isn't settled: at a charge of +2, a further electron may well be held like the one before it, but this method can't show by how much. The charge of 0 may not be stable at all, since the state at a charge of +1 may lie lower. No negative state was found to be stable in the gap (though the crossing (0/−1) lies only 0.20 eV inside the conduction band).", "Counting from the valence-band top, the study from r²SCAN's energies, in HSE06's gap of 0.7 eV, has (+3/0) at 0.17 eV. That puts (+3/0) 0.51 eV below HSE06's conduction-band bottom.", "At a charge of 0, with three unpaired electrons and 75% of the atoms' spin on one Ni, it has 4 N at 1.98 Å, where In had 4 N at 2.16 Å. At a charge of +3, with two unpaired electrons and 52% of the atoms' spin on one Ni, it has 3 N at 1.90 to 1.96 Å, where In had 4 N at 2.16 Å (of which 1 N is now 2.89 Å away), and lies 0.8 Å off the site, and one N atom has moved 2.3 Å off its site, and two N have formed a bond of 1.16 Å.", "In DD-RSH-CAM some of the charge is in a band at a charge of +2, +1 and −3, so those are left out.", "The defect's own relaxation in DD-RSH-CAM gained 2.08 eV at +3, 0.02 eV at 0 and 0.14 eV at −1.", "Where Ni has a partly filled d or f shell, its levels are less sure, since its starting structures and spins come from semilocal functionals, and a hybrid too can misplace such a shell.", "These further numbers aren't settled. States at a charge of +2 and +1 aren't counted, since some of the charge is in a band. If they are counted, then by DD-RSH-CAM's own states, at +3, +2, +1, 0, −1 and −3, (+2/+1) lies 0.07 eV inside the valence band, (+3/0) lies 0.30 eV below the conduction-band bottom and (+3/+2) lies 0.50 eV inside the conduction band. The energy of so spread a hole depends on the cell. At its one k-point, the perfect crystal's highest filled level lies 0.19 eV below the valence-band top, and the hole gains up to 0.24 eV by exchange with itself.", "The search can miss holes that are trapped on separate anions, and the hybrid was given a further start for them only where its notes say so, on one choice of atoms. So a state with several holes may lie lower than any here, by some tenths of an eV or more, which would move or add levels on the valence band's side.", "No charge more positive than +3 was calculated, though it may reach one, so a level may be missing, and the formation energy too high."]}, "run_times": ["HSE06 single point, with a search for lower states, in our DFT code (72 atoms): 301 s on 8 vCPUs (AMD EPYC).", "HSE06 relaxation, with a search for lower states, in our DFT code, 10 runs (72 atoms): 306 to 3,194 s each on 8 vCPUs (AMD EPYC, Intel Xeon).", "HSE06 band edges of the host in our DFT code (4 atoms): 7 s on 16 vCPUs (AMD EPYC).", "HSE06 relaxation of the host's own cell in our DFT code (4 atoms): 11 s on 8 vCPUs (AMD EPYC).", "DD-RSH-CAM single point, with a search for lower states, in our DFT code (72 atoms): 409 s on 8 vCPUs (AMD EPYC).", "DD-RSH-CAM relaxation, with a search for lower states, in our DFT code, 10 runs (72 atoms): 298 to 10,779 s each on 8 vCPUs (AMD EPYC, Intel Xeon).", "DD-RSH-CAM band edges of the host in our DFT code, 2 runs (4 atoms): 10 to 19 s each on 16 vCPUs (AMD EPYC, Intel Xeon).", "DD-RSH-CAM relaxation of the host's own cell in our DFT code (4 atoms): 12 s on 8 vCPUs (AMD EPYC).", "HSE06 single point of a reference in our DFT code, 2 runs (1 atoms): 24 to 205 s each on 8 vCPUs (AMD EPYC, Intel Xeon).", "r²SCAN single point, with a search for lower states, in our DFT code, 3 runs (72 atoms): 78 to 105 s each on 8 vCPUs (AMD EPYC, Intel Xeon).", "r²SCAN single point of a reference in our DFT code, 2 runs (1 atoms): 5 to 12 s each on 8 vCPUs (AMD EPYC, Intel Xeon)."]}